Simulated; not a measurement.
{"formula": "Cs4RbPu3O12", "space_group": "I4/mmm", "property": "magnetic ground state among collinear orders", "method": {"name": "r²SCAN+U (U = 1 eV on Pu)", "program": "dft", "known_error": "Our tests don't give its error for the magnetic order of a compound of Np or Pu, and it can choose the wrong order, or give one to a crystal that really has none."}, "notes": ["The moments are spins alone, and a site's is that within a sphere whose radius is about 0.4 of its atom's shortest bond.", "A label such as Pu2 counts that element's sites, in the structure's order.", "The values with spin–orbit coupling rest on a further run, with no atom moved and the spins started along c. All the others leave it out. A small change in an actinide's spin doesn't show that the coupling matters little.", "The moments on plutonium are the spins alone, without the orbital moment, which opposes the spin and is usually as large or larger. The real moments on plutonium, and their order, may be quite different, or they may vanish.", "With spin–orbit coupling a gap in r²SCAN+U is usually too narrow, so it needn't be nearer the real one than the gap without.", "With a U, an order of the f orbitals can distort a crystal far more than it really does."], "caution": "Some of these results are doubtful; see the notes after them.", "values": {"magnetic_order": "ferrimagnetic", "kind_of_order_is_decided_in_this_method": false, "net_moment_μB_per_formula_unit": 3.0, "magnetisation_T": 0.095, "site_moments_μB": {"Pu2": [1.16, -1.09], "Pu1": 2.45, "O4": [0.08, -0.11], "O3": [0.05, -0.05], "O2": -0.13}, "with_spin_orbit": {"sizes_of_spin_moments_μB": {"Pu": {"from": 0.97, "to": 2.33}}, "net_spin_moment_μB_per_formula_unit": 2.89}, "without_it_on_the_same_k_points": {"sizes_of_spin_moments_μB": {"Pu": {"from": 1.09, "to": 2.45}}, "net_spin_moment_μB_per_formula_unit": 3.0}, "list_of_orders": [{"order": "spins opposed in all of the Pu2–Pu2 pairs at 4.48 Å, none of the Pu1–Pu2 pairs at 4.52 Å and none of the Pu2–Pu2 pairs at 6.39 Å", "energy_meV_per_magnetic_atom": -4.3}, {"order": "spins opposed in all of the Pu2–Pu2 pairs at 4.48 Å, half of the Pu1–Pu2 pairs at 4.52 Å and half of the Pu2–Pu2 pairs at 6.39 Å", "energy_meV_per_magnetic_atom": -2.9}, {"order": "the ground state's order (spins opposed in all of the Pu2–Pu2 pairs at 4.48 Å, half of the Pu1–Pu2 pairs at 4.52 Å and all of the Pu2–Pu2 pairs at 6.39 Å)", "energy_meV_per_magnetic_atom": -2.7}, {"order": "parallel spins", "energy_meV_per_magnetic_atom": 0}]}, "structure": {"cell": {"a": 9.043, "c": 8.96}, "sites": [["Cs", "8f", 0.25, 0.25, 0.25], ["Rb", "2a", 0, 0, 0], ["Pu", "2b", 0, 0, 0.5], ["Pu", "4c", 0, 0.5, 0], ["O", "4d", 0, 0.5, 0.25], ["O", "4e", 0, 0, 0.2975], ["O", "8i", 0.2973, 0, 0], ["O", "8j", 0.2275, 0.5, 0]], "relaxed_in": "r²SCAN+U (U = 1 eV on Pu)", "starting_structure": "a calculated one from the Alexandria database"}, "ground_state": {"method": "r²SCAN+U", "program": "dft", "energy_above_hull_meV_per_atom": 8}, "notes_on_the_results": {"notes": ["By their coarse meshes of k-points, the list's energies can be several meV off.", "The crystal's relaxation began in space group Im-3m with 20 atoms in the primitive cell, and didn't keep that symmetry.", "The magnetic order is undecided, since most of the net moment is that of Pu spins, alone or in chains or layers, on which the other spins' couplings largely cancel, and no order was obtained that differs only in that these alternate. The values are for the one that ends lowest. Spins are opposed in all of the Pu2–Pu2 pairs at 4.48 Å and in half of the Pu1–Pu2 pairs at 4.52 Å. The pairs that O bridges at over 140° are Pu–O–Pu at 4.48 Å (180°), all opposed.", "This is the lowest state found from nine collinear starts. The list's distances and energies, per Pu, are from rougher runs with fewer k-points, on the structure relaxed from parallel spins. With the two compared states relaxed and with the full k-points, this state lies 7.1 meV per Pu below parallel spins. The order that is lowest in the list ends 2.7 meV per Pu above this one. The list leaves out further states, from −0.3 up.", "The electrons with a U may settle in several states, and this is the lowest that a search found in this cell. The orbitals with a U have less symmetry than the starting structure, and the atoms were free to follow. A run that starts from free atoms' orbitals, with high parallel spins, ends instead in a metal. That lies 9 meV per atom above the lowest state that a search of the orbitals finds, with both on a starting guess that a learned potential had relaxed and DFT hadn't."]}}